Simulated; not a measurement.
{"formula": "SrMnTaO5", "space_group": "C2/c", "property": "relaxed structure and formation energy", "method": {"name": "r²SCAN+U (U = 1.7 eV on Mn)", "program": "dft", "known_error": "On oxides and halides with a U in our tests, it missed measured formation enthalpies by 0.03 eV per atom and volumes by 1% on average. Its competing phases and elements may have used any of our builds. Put on one zero, their energies agreed within 0.13 meV per atom in nine of ten, but about one magnetic run in fifty ended in another state."}, "notes": ["A learned potential took the relaxation's first steps, and DFT finished it. No distortion of lower symmetry was looked for, except any that an order of spins or orbitals brings, so the crystal may be unstable against one.", "The values with spin–orbit coupling rest on a further run, with no atom moved and the spins started along c. All the others leave it out.", "The hull is built from a list of measured and predicted phases of these elements, in the same method. Most of those were relaxed by a learned potential and then loosely by DFT, which in a few left the potential's cell as it was.", "The energies of the metals with a U, and of O₂, F₂ and Cl₂, each have a shift that is fitted to measured formation enthalpies.", "A label such as O1 counts that element's sites, in the structure's order.", "The formation energy is relative to fcc Sr (ferromagnetic in r²SCAN, unlike the real metal; the moments lower that metal by about 8 meV per Sr atom), Mn's fitted energy, bcc Ta and O₂'s fitted energy.", "Our list of phases has no other structure of this formula, so none was compared.", "In our tests on oxides, the gap in r²SCAN with a U missed measured ones by 0.5 eV on average, and was about as often too wide as too narrow.", "r²SCAN+U can choose the wrong magnetic order, or give one to a crystal that really has none."], "caution": "Some of these results are doubtful; see the notes after them.", "structure": {"cell": {"a": 6.428, "b": 9.524, "c": 7.488, "beta": 110.08}, "sites": [["Sr", "4e", 0, 0.3253, 0.25], ["Mn", "4e", 0, 0.6728, 0.25], ["Ta", "4a", 0, 0, 0], ["O", "4e", 0, 0.0629, 0.25], ["O", "8f", 0.0693, 0.1986, 0.5877], ["O", "8f", 0.1791, 0.4575, 0.9243]], "relaxed_in": "r²SCAN+U (U = 1.7 eV on Mn)", "before_relaxation": {"source": "a calculated one from the Alexandria database", "space_group": "C2/c", "cell": {"a": 6.569, "b": 9.618, "c": 7.591, "beta": 110.75}, "sites": [["Sr", "4e", 0, 0.3237, 0.25], ["Mn", "4e", 0, 0.6728, 0.25], ["Ta", "4a", 0, 0, 0], ["O", "4e", 0, 0.0611, 0.25], ["O", "8f", 0.0691, 0.1989, 0.5863], ["O", "8f", 0.182, 0.4594, 0.9221]]}}, "values": {"formation_energy_eV_per_atom": -2.886, "energy_above_hull_meV_per_atom": 100, "band_gap_eV": 1.51, "gap_is_direct": false, "least_direct_gap_eV": 1.57, "density_g_per_cm3": 6.22, "volume_Å3_per_atom": 13.46, "magnetic_order": "antiferromagnetic", "kind_of_order_is_decided_in_this_method": true, "net_moment_μB_per_formula_unit": 0.0, "formation_energy_with_spin_orbit_eV_per_atom": -2.885, "band_gap_with_spin_orbit_eV": 1.5, "dimensions_of_bonding": 3, "is_polar": false, "nearest_neighbours_Å": {"Mn–O": 1.88, "Ta–O": 1.97, "Sr–O": 2.5}, "neighbours": {"Sr": "9 O (7 at 2.50 to 2.70 and 2 at 3.28 Å) [4 more O at 3.88 to 3.93 Å]", "Mn": "4 O at 1.88 Å [MnO₄, with angles of 97, 99, 102 and 131°]", "Ta": "6 O (2 at 1.97, 2 at 1.98 and 2 at 2.00 Å) [TaO₆ octahedron]", "O1": "2 Ta at 1.97 Å (145° apart) and 1 Sr at 2.50 Å", "O2": "1 Mn at 1.88 Å, 1 Ta at 2.00 Å (Mn–O–Ta 139°) and 2 Sr at 2.62 and 2.70 Å", "O3": "1 Mn at 1.88 Å, 1 Ta at 1.98 Å (Mn–O–Ta 131°) and 2 Sr at 2.51 and 3.28 Å"}, "shortest_distances_of_other_pairs_Å": {"Sr–Mn": 3.31, "Mn–Ta": 3.52, "Sr–Ta": 3.53, "Ta–Ta": 3.74}, "lowest_mixture_of_other_formulas": [{"formula": "Sr2Ta2O7", "space_group": "Cmcm", "share_of_atoms": 0.55, "formation_energy_eV_per_atom": -3.425, "structure_is_from": "the Materials Project"}, {"formula": "SrMn7O12", "space_group": "Im-3", "share_of_atoms": 0.25, "formation_energy_eV_per_atom": -2.163, "structure_is_from": "the Materials Project"}, {"formula": "SrTa2O6", "space_group": "Pnma", "share_of_atoms": 0.113, "formation_energy_eV_per_atom": -3.395, "structure_is_from": "the Materials Project"}, {"formula": "Mn3O4", "space_group": "I4_1/amd", "share_of_atoms": 0.087, "formation_energy_eV_per_atom": -2.061}], "energy_above_that_mixture_meV_per_atom": 100}, "notes_on_the_results": {"notes": ["Through its 9 O, Sr shares edges with 4 Sr, 3 Mn and 4 Ta, and corners with 2 Mn and 2 Ta. Through its 4 O, Mn shares edges with 3 Sr, and corners with 2 Sr and 4 Ta. Through its 6 O, Ta shares edges with 4 Sr, and corners with 2 Sr, 4 Mn and 2 Ta (Ta–O–Ta 145°).", "Occupations of the d shells' natural orbitals, out of 1 for each spin, with U = 1.7 eV on Mn: Mn, majority 0.99 × 4, 0.44 and minority 0.23, 0.14, 0.12, 0.11, 0.08.", "The electrons with a U may settle in several states, and this is the lowest that a search found in this cell.", "The band gap is indirect, from Γ to the zone-boundary point k = (0, 1, 0.5). The least direct gap lies at a point near k = (0.18, 1, −0.45). Here k is in the reciprocal axes of the conventional cell."]}, "run_times": {"relaxation_and_ground_state": ["The learned potential PET-OMat, first guess at the structure, which DFT may not use (16 atoms): 10 s on 4 vCPUs (AMD EPYC).", "r²SCAN+U single point, 12 runs (spin-polarised): from 10 s (16 atoms, 24 k-points, light settings) to 33 s (32 atoms, 16 k-points, light settings) on 4 vCPUs (AMD EPYC), summing to 2.9 min.", "r²SCAN+U single point, 8 runs (spin-polarised): from 11 s (32 atoms, 18 k-points, light settings) to 25 s (16 atoms, 192 k-points) on 16 vCPUs (AMD EPYC), summing to 1.9 min.", "r²SCAN+U search for the lowest filling of the orbitals, 2 runs (16 atoms, 12 k-points, spin-polarised, light settings): 10 to 17 s each on 4 vCPUs (AMD EPYC).", "r²SCAN+U relaxation (16 atoms, 45 k-points, spin-polarised, 6 steps): 16 s on 16 vCPUs (AMD EPYC).", "r²SCAN+U single point with band energies, 3 runs (16 atoms, 192 k-points, spin-polarised): from 26 s (bands at 10 k-points) to 44 s (bands at 108 k-points) on 16 vCPUs (AMD EPYC), summing to 98 s.", "r²SCAN+U single point with band energies (16 atoms, 30 k-points, bands at 12 k-points, spin-polarised): 22 s on 4 vCPUs (AMD EPYC).", "r²SCAN+U+SOC single point with band energies (16 atoms, 30 k-points, bands at 12 k-points): 36 s on 16 vCPUs (AMD EPYC).", "Together these used 86 vCPU-minutes."]}}